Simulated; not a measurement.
{"molecule": "MoCl4(OMe)", "what": "The cross section and rate for the ionisation of tetrachloro(methoxo)molybdenum by electrons, with its polarisability, in the gas", "formula": "CH3Cl4MoO", "ligands": {"OMe": "methoxo"}, "about": "Each species is calculated as one molecule in vacuum, in its lowest form found. Molecules are chosen to fill series, and some have never been made.", "series": ["The ions of MoCl4X, in the gas", "The ions of MoClₙ(OMe), in the gas"], "method": {"structure": "The lowest form found of the neutral, a doublet, from starts that the learned potential OrbMol-v2 proposed. It was relaxed in ωB97X-D3(BJ), in PySCF.", "cross_section": "The binary-encounter-Bethe (BEB) model of Kim and Rudd (Phys. Rev. A 50, 3954), a formula with no fitted constant, on the binding and kinetic energies of Hartree–Fock orbitals from PySCF 2.15.1. Those are in def2-TZVP. The level with the largest share (46%) of the orbital that ωB97X-D3(BJ)'s ion lacks is moved to ωB97M-V's vertical ionisation energy, as is any that lies above that, and the others keep Hartree–Fock's energies, which are often too deep. The rates depend strongly on those levels, so they're rougher than the peak. It's the total over all the ions that a collision gives, but leaves out excitation followed by autoionisation. Orbitals of like energies are listed together. Atoms beyond Ne have that basis uncontracted, and SBKJC core potentials, after Huo and Kim (Chem. Phys. Lett. 319, 576). Ionisation from those cores is left out.", "on_G₀W₀'s_levels": "The same sum, on ωB97X-D3(BJ)'s orbitals in that basis, with their binding energies from PySCF's G₀W₀ (density-fitted, by analytic continuation), and with no level moved. Each estimates a band of the photoelectron spectrum, without spin–orbit coupling, though beyond about 20 eV a real band often breaks up into satellites. Levels that DFT puts deeper than 40 eV only keep DFT's energies, and are marked so. A level's make-up is Löwdin's, in the free atoms' orbitals. Each spin has levels of its own, which only roughly stand for the ion's multiplets.", "dipole_and_polarisability": "ωB97M-V without its VV10 term, in PySCF, with all electrons in x2c-TZVPPall and diffuse functions. The polarisability is the electronic part alone, from the dipole in small static fields."}, "checks_against_measurements": ["On 1 measured peak cross section of a transition metal's compound, BEB on Hartree–Fock's levels is off by 0.30 Å² (2.0%), but that is too few to judge. BEB on G₀W₀'s levels is off by 9.7%.", "The rates, and the cross sections away from the peak, aren't checked.", "On 23 measured first photoelectron bands of transition metals' compounds (mostly closed shells), G₀W₀ is off by a mean of 0.25 eV (2.6%) and at most 0.7 eV, which passes the limit of 5% that was set beforehand. Their deeper levels aren't checked.", "On 16 measured polarisabilities (of hydrides, halides, three metallocenes and OsO4), ωB97M-V is off by a mean of 0.31 Å³ (3.6%), which passes the limit of 6% that was set beforehand, as do its trends. It had no case like this one, so this counts as unchecked."], "doubts": ["Some of these results are doubtful; see the notes after them."], "vertical_ionisation_energy_eV": {"ωB97M-V": 9.19, "PBE0-D3(BJ)": 8.86, "r²SCAN-D4": 8.46, "B2GP-PLYP-D3(BJ)": 8.49, "CCSD(T)": 8.81}, "Hartree–Fock_orbitals_[binding_eV,kinetic_eV,electrons]": [[11.5, 26.0, 1], [11.7, 33.4, 1, "moved to the ionisation energy"], [12.0, 26.5, 2], [12.2, 24.5, 3], [12.2, 34.2, 1], [12.5, 25.6, 1], [12.6, 28.8, 2], [13.1, 26.3, 2], [13.8, 24.6, 2], [14.3, 26.0, 2], [14.3, 34.8, 2], [14.7, 21.5, 1], [15.4, 30.9, 4], [15.7, 33.8, 3], [16.0, 35.1, 1], [17.3, 41.8, 1], [19.3, 41.1, 4], [19.8, 50.9, 2], [26.9, 45.6, 2], [29.1, 15.9, 4], [29.9, 15.7, 4], [38.5, 74.2, 2], [54.3, 50.8, 2], [56.8, 50.5, 3], [57.3, 50.6, 1], [87.7, 33.3, 2], [308.5, 436.0, 2], [562.4, 794.4, 2]], "BEB_cross_section_Å²": {"10 eV": 0.0634, "12 eV": 0.254, "15 eV": 2.04, "20 eV": 6.53, "30 eV": 13.0, "50 eV": 18.4, "70 eV": 19.7, "100 eV": 19.3, "200 eV": 15.4, "500 eV": 9.05, "1000 eV": 5.49}, "its_peak": {"eV": 76, "Å²": 19.7}, "BEB_rate_coefficient_for_Maxwellian_electrons_m³_per_s": {"kT = 2 eV": {"value": 3.1e-16, "with_the_methods'_highest_and_lowest_ionisation_energies": [3.1e-16, 3.7e-16]}, "kT = 3 eV": {"value": 3e-15, "with_the_methods'_highest_and_lowest_ionisation_energies": [3e-15, 3.3e-15]}, "kT = 5 eV": {"value": 2.2e-14, "with_the_methods'_highest_and_lowest_ionisation_energies": [2.2e-14, 2.3e-14]}, "kT = 10 eV": {"value": 1.3e-13, "with_the_methods'_highest_and_lowest_ionisation_energies": [1.3e-13, 1.3e-13]}}, "on_G₀W₀'s_levels": {"G₀W₀_levels_[binding_eV,kinetic_eV,electrons,make-up]": [[9.2, 47.8, 1, "54% Cl 3p, 44% Mo 4d"], [10.5, 26.4, 1, "99% Cl 3p"], [10.9, 26.9, 3, "98% Cl 3p"], [11.2, 25.1, 3, "97% Cl 3p"], [11.4, 25.8, 1, "96% Cl 3p"], [11.5, 31.0, 2, "86% Cl 3p"], [11.9, 28.5, 2, "86% Cl 3p"], [12.6, 26.9, 2, "82% Cl 3p"], [12.8, 36.1, 2, "60% Cl 3p, 25% O 2p"], [12.9, 27.0, 2, "82% Cl 3p"], [13.4, 22.9, 1, "76% Cl 3p, 24% Mo 4d"], [14.0, 31.8, 6, "54% Cl 3p"], [14.0, 32.0, 1, "49% Mo 4d, 47% Cl 3p"], [14.4, 35.9, 2, "32% Cl 3p, 26% Mo 4d"], [17.3, 39.3, 4, "37% O 2p, 35% C 2p"], [17.8, 52.5, 2, "46% O 2p, 23% C 2p"], [23.8, 48.0, 2, "37% C 2s, 27% H 1s"], [24.3, 16.1, 4, "92% Cl 3s"], [25.0, 15.8, 4, "88% Cl 3s"], [32.4, 74.4, 2, "67% O 2s"], [48.5, 50.4, 2, "98% Mo 4p", "DFT's"], [49.8, 50.3, 4, "97% Mo 4p", "DFT's"], [76.5, 33.4, 2, "97% Mo 4s", "DFT's"], [282.4, 435.5, 2, "99% C 1s", "DFT's"], [525.9, 793.8, 2, "100% O 1s", "DFT's"]], "BEB_cross_section_Å²": {"10 eV": 0.0473, "12 eV": 0.687, "15 eV": 3.65, "20 eV": 9.18, "30 eV": 16.6, "50 eV": 22.4, "70 eV": 23.5, "100 eV": 22.7, "200 eV": 17.8, "500 eV": 10.3, "1000 eV": 6.23}, "its_peak": {"eV": 71, "Å²": 23.5}, "BEB_rate_coefficient_for_Maxwellian_electrons_m³_per_s": {"kT = 2 eV": 5.2e-16, "kT = 3 eV": 4.7e-15, "kT = 5 eV": 3.2e-14, "kT = 10 eV": 1.7e-13}, "agreement": "Its first level, at 9.22 eV, is within 1% of ωB97M-V's vertical ionisation energy. Its peak is 19% above that on Hartree–Fock's levels, and its rate at kT = 3 eV is 56% above theirs."}, "in_ωB97M-V": {"dipole_moment_D": 4.43, "mean_polarisability_Å³": 18.7}, "atoms_in_ωB97X-D3(BJ)_Å": "Mo 0.000 0.000 0.000; Cl -0.498 -2.259 -0.062; Cl -2.132 0.385 0.581; Cl 1.590 -0.484 1.506; Cl 0.439 2.224 0.344; C 0.634 -0.845 -2.857; O 0.394 -0.020 -1.719; H 0.091 -0.415 -3.697; H 1.707 -0.852 -3.049; H 0.271 -1.848 -2.621", "notes_on_the_results": {"doubts": ["ωB97M-V is 0.38 eV from CCSD(T) for the vertical ionisation energy, so the main value is unsure.", "CCSD(T) is unsure, since its triples move it by 0.67 eV for the vertical ionisation energy."]}, "run_times": ["ωB97X-D3(BJ) relaxations of a neutral species, with its vibrations, and its single points in four functionals and with spin–orbit coupling, and its ions at that structure, its Hartree–Fock orbitals and its dipole in small fields, in PySCF (10 atoms): 3,733 s on 8 vCPUs (AMD EPYC).", "ωB97X-D3(BJ) single points of a neutral and its cation, with the neutral's Hartree–Fock orbitals and G0W0 levels, in PySCF (10 atoms): 411 s on 8 vCPUs (AMD EPYC)."]}